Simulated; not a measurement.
{"formula": "YCu5In7", "space_group": "Imm2", "property": "orbital make-up of the electronic states", "method": {"name": "r²SCAN, with Löwdin's projections of the states", "program": "our DFT code", "known_error": "In our tests on 61 crystals, our DFT code and VASP agreed within 0.05 eV on a centre and 1 point on a share nine times in ten, but another choice of orbitals often changes a share by 10 to 60% of itself, and typically moves a centre by 0.1 eV, or by 0.3 for an early metal's d and 0.7 for a metal's p."}, "notes": ["Our DFT code projects the states on free atoms' orbitals, made orthogonal by Löwdin's method, and our own script averages over energy, so counts and shares are approximate.", "A shell's centre is the mean energy of the middle 80% of its filled states, over all its element's atoms, and its marks are the means around their 10% and 90% points. Its count includes its share of the bonds, so a formally empty shell has one too.", "Energies are from the Fermi level, and states are counted down to −12 eV, or −17 for Y 4d, In 5s and In 5p. A shell may have gaps between its marks, so its centre is a mean and needn't be a level. Weight in a distant band can pull a mark far out, and the centre too.", "Densities of states are of both spins, and are converged to about 5%, except beside narrow peaks and in dips. Those at the Fermi level are averaged over about 0.1 eV, so beside a steep edge they take in its tail.", "The rest of the states lies in shells that aren't named, such as most elements' outer s, or in no orbital, as between the atoms. Most metals' empty p shells aren't projected on, so their neighbours' counts and shares take in part of that weight.", "The d shell of Y is wide enough to take in part of the neighbours' states, so its weight in the filled states and at the Fermi level can be too high.", "These states are calculated without spin–orbit coupling, which would split In 5p."], "values": {"filled_shells": {"Y 4d": {"electrons_per_atom": 2.4, "centre_eV": -2.36, "lower_mark_eV": -6.5, "upper_mark_eV": -0.4}, "Cu 3d": {"electrons_per_atom": 9.7, "centre_eV": -3.47, "lower_mark_eV": -4.3, "upper_mark_eV": -2.6}, "In 5s": {"electrons_per_atom": 1.1, "centre_eV": -6.12, "lower_mark_eV": -9.6, "upper_mark_eV": -1.7}, "In 5p": {"electrons_per_atom": 2.3, "centre_eV": -3.85, "lower_mark_eV": -8.2, "upper_mark_eV": -0.9}}, "states_at_the_fermi_level_per_eV_per_atom": 0.25, "mean_states_per_eV_per_atom_in_ranges_from_the_fermi_level": {"−1.5 to 0 eV": 0.33, "−0.3 to 0 eV": 0.28, "0 to 0.3 eV": 0.25, "0 to 1.5 eV": 0.33}, "shares_at_the_fermi_level_percent": {"In 5p": 47, "Y 4d": 18, "In 5s": 16, "Cu 3d": 10, "the rest": 10}, "states_at_the_fermi_level_per_eV_per_atom_of_its_element": {"Y 4d": 0.56, "Cu 3d": 0.064, "In 5s": 0.072, "In 5p": 0.21}}, "structure": {"cell": {"a": 5.573, "b": 9.336, "c": 9.296}, "sites": [["Y", "2a", 0, 0, 0], ["Cu", "2b", 0, 0.5, 0.2638], ["Cu", "8e", 0.2414, 0.2437, 0.7511], ["In", "2a", 0, 0, 0.3451], ["In", "2a", 0, 0, 0.6634], ["In", "2b", 0, 0.5, 0.7326], ["In", "4d", 0, 0.3082, 0.4868], ["In", "4d", 0, 0.3375, 0.0147]], "relaxed_in": "r²SCAN", "starting_structure": "a calculated one from the Materials Project"}, "ground_state": {"method": "r²SCAN", "program": "our DFT code", "energy_above_hull_meV_per_atom": 60, "magnetic_order": "none"}, "notes_on_the_results": {"notes": ["Within 1.5 eV of the Fermi level the density of states, per eV and atom and averaged over about 0.1 eV, is highest (0.53) at the upper end of that range. Within 1.5 eV of the Fermi level it is lowest (0.23) at −0.55 eV."]}, "run_times": {"this_property": ["Our DFT code, r²SCAN single point with density of states (13 atoms, 8×8×8 k-mesh, 14×14×14 k-mesh for the density of states): 2.7 min on 16 vCPUs (AMD EPYC)."]}}